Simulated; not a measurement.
{"formula": "LiTbO2", "space_group": "Pnma", "property": "electric field gradients and quadrupole couplings", "method": {"name": "r²SCAN", "program": "our DFT code", "known_error": "In our tests on 74 crystals, 83 quadrupole couplings of various elements lay typically 10% from the measured ones, and within 25% four times in five, though small ones can be far off."}, "notes": ["The gradients are for atoms at rest. Vzz is the tensor's principal value of largest size. A coupling is the size of eQVzz/h, for the isotope's tabulated quadrupole moment Q (Stone, IAEA, INDC(NDS)-0833, 2021). A site's number counts its element's sites in the structure's order.", "Any hyperfine field from the 4f moments of Tb is left out.", "The remaining notes are on the crystal's structure and ground state.", "Tb is calculated as trivalent, with its 4f electrons held in the core, so their moment and levels are left out. Its PAW file is pslibrary's, regenerated with an added f projector that was set by agreement with VASP.", "Tb's filled 4f level can really lie above the anions' bands, and narrow the gap greatly.", "The gap in r²SCAN is usually too narrow, unless a real 4f level lies inside it."], "caution": "The crystal's structure or ground state is in some doubt; see the notes after the results.", "values": {"sites": {"Li": {"Vzz_1e21_V_per_m2": -0.26, "asymmetry": 0.09, "Vzz_axis": "at 22° to its shortest bond (to O)", "isotope": "7Li", "quadrupole_coupling_size_MHz": 0.253, "highest_NQR_line_MHz": 0.127}, "Tb": {"Vzz_1e21_V_per_m2": null}, "O1": {"Vzz_1e21_V_per_m2": 0.79, "asymmetry": 0.26, "isotope": "17O", "quadrupole_coupling_size_MHz": 0.487, "highest_NQR_line_MHz": 0.144}, "O2": {"Vzz_1e21_V_per_m2": 0.71, "asymmetry": 0.64, "isotope": "17O", "quadrupole_coupling_size_MHz": 0.441, "highest_NQR_line_MHz": 0.124}}}, "structure": {"cell": {"a": 11.23, "b": 3.39, "c": 5.283}, "sites": [["Li", "4c", 0.0657, 0.25, 0.0961], ["Tb", "4c", 0.3596, 0.25, 0.0453], ["O", "4c", 0.0268, 0.25, 0.743], ["O", "4c", 0.2036, 0.25, 0.3029]], "relaxed_in": "r²SCAN", "starting_structure": "a calculated one from the Materials Project"}, "ground_state": {"method": "r²SCAN", "program": "our DFT code", "energy_above_hull_meV_per_atom": 0, "magnetic_order_without_4f_moments": "none"}, "notes_on_the_results": {"notes": ["In 10²¹ V/m², Vzz comes out as +7.22 (asymmetry 0.80) at Tb. That isn't given as a value, since the 4f electrons are frozen as a round shell, which leaves out their own gradient.", "Among the atoms of Li, Vzz lies along 2 different directions.", "The remaining notes are on the crystal's structure and ground state.", "Only estimates put some other structures of this formula higher, so one may still be lower. They rest on stored DFT results in VASP's r²SCAN, shifted by a fit to the scale of our DFT code's r²SCAN. Only the shift depends on structures that a learned potential relaxed."]}, "run_times": {"this_property": ["Our DFT code, r²SCAN single point with electric field gradients (16 atoms, 216 k-points): 12 s on 4 vCPUs (AMD EPYC)."]}}